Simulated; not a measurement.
{"formula": "Sr2SiO4", "space_group": "P2_1/c", "property": "point defect", "of": {"defect": "Li on Sr's site", "site": ["Sr", "4e", 0.3135, 0.1579, 0.0767]}, "method": {"name": "DD-RSH-CAM supercell at one k-point, with the atoms relaxed from where r²SCAN left them after a search in PBEsol, and corrected for its size, with r²SCAN's changes of energy in a larger supercell of 252 atoms", "program": "VASP 6.6.1, with our DFT code for the band gap and the permittivities, and pydefect 0.10.1 for the correction", "known_error": "Four deep acceptors' levels were 0.4 to 1.2 eV deeper than measured; those tests had no larger supercell and no relaxation in the hybrid."}, "notes": ["This Li has no valence electron left to give once the defect's charge is −1, so at +1 the further holes are on the host's atoms. Only the nearest neighbours are listed, so longer bonds may be left out. An element's sites are numbered in the order in which the structure lists them.", "The remaining notes are on the crystal's structure and ground state.", "The gap in r²SCAN is typically 20 to 30% too narrow, by our tests."], "caution": "Some of these results are doubtful; see the notes after them.", "values": {"host_band_gap_eV": 8.29, "stable_charges": [1, 0, -1], "further_charges_may_be_stable": true, "transition_levels": [{"charges": "+1/0", "above_valence_band_eV": 2.01, "below_conduction_band_eV": 6.27}, {"charges": "0/-1", "above_valence_band_eV": 2.25, "below_conduction_band_eV": 6.03}], "capture_of_a_carrier": {"charge_before": 0, "captures": "electron", "zero_phonon_line_eV": 6.03, "relaxation_energy_eV": 1.72, "mean_phonon_energy_meV": 67, "huang_rhys_factor": 25.8, "classical_barrier_to_nonradiative_capture_eV": 2.71, "emission_peak_if_radiative_eV": 4.31, "emission_width_at_300_K_eV": 0.86}}, "structure": {"cell": {"a": 5.672, "b": 7.089, "c": 11.007, "beta": 117.84}, "sites": [["Sr", "4e", 0.0296, 0.0004, 0.3026], ["Sr", "4e", 0.3135, 0.1579, 0.0767], ["Si", "4e", 0.3394, 0.7212, 0.0812], ["O", "4e", 0.155, 0.6773, 0.6411], ["O", "4e", 0.2428, 0.6817, 0.4291], ["O", "4e", 0.2908, 0.0042, 0.5699], ["O", "4e", 0.3459, 0.2307, 0.8222]], "relaxed_in": "r²SCAN", "starting_structure": "a calculated one from the Materials Project"}, "ground_state": {"method": "r²SCAN", "program": "our DFT code", "energy_above_hull_meV_per_atom": 0, "magnetic_order": "none"}, "notes_on_the_results": {"notes": ["Charges from +1 to −1 were calculated, in a supercell of 112 atoms whose images lie 12.1 Å apart. There, at one mean-value k-point, away from Γ, VASP relaxed 82 defect structures with PBEsol, and then, with r²SCAN, the best at each charge that the defect held. A relaxation stops, often at its first step in the second functional, once it is predicted to gain under 4 meV more in the first or 8 meV in the second, and that gain is counted. One that runs out of steps may have up to 50 meV left. The size correction (after Kumagai and Oba) uses a static permittivity of 9.8 to 14.8 by axis. Each of two sites of Sr had its own search through the charges. The numbers here are for the site Sr2, on which the defect costs least in r²SCAN, to within 0.05 eV, at a charge of 0.", "VASP then relaxed the perfect cell and four of the defect's structures in DD-RSH-CAM, on the same lattice. The perfect cell's atoms moved by up to 0.07 Å, which gained 0.47 eV, and the defect's structures were given the same moves beforehand. The valence-band top is the perfect cell's highest level, moved by r²SCAN's step from its k-point to the true top. The gap of 8.29 eV is DD-RSH-CAM's by our DFT code on r²SCAN's structure, less the 0.02 eV by which relaxing narrowed it at the cell's k-point. DD-RSH-CAM's share of exact exchange falls from 100% at short range to 33% at long range, which is the inverse of the crystal's electronic permittivity, and is half way between at 0.3 Å.", "With r²SCAN, VASP also relaxed the states that are stable or nearly so in a larger supercell, of 252 atoms whose images lie 15.3 Å apart, and corrected them likewise. That changed their energies by +0.01 eV at +1, +0.04 eV at 0 and +0.01 eV at −1. DD-RSH-CAM wasn't run in that cell, and its energies at those charges are given the same changes.", "As the Fermi level rises through the gap, the defect's charge goes from +1 to 0, then −1. (+1/0) lies 2.01 eV above the valence-band top and 6.27 eV below the conduction-band bottom. (0/−1) lies 2.25 eV above the valence-band top and 6.03 eV below the conduction-band bottom.", "Counting from the valence-band top, the study from r²SCAN's energies, in HSE06's gap of 6.3 eV, has (0/−1) at 1.46 eV. That puts (0/−1) 4.87 eV below HSE06's conduction-band bottom. That study's energy at a charge of 0 isn't plain r²SCAN's, whose self-interaction tends to spread a carrier. The trapped hole's energy is taken from its orbital, as calculated in the same structure without that carrier.", "At a charge of −1, it has 4 O at 1.81 to 2.66 Å, where Sr had 6 O at 2.39 to 2.84 Å (of which 3 O are now 3.99 to 4.06 Å away), and lies 1.4 Å off the site. At a charge of 0, with one unpaired electron and 76% of the atoms' spin on one O, it has 4 O at 1.80 to 2.69 Å, where Sr had 6 O at 2.39 to 2.84 Å (of which 3 O are now 4.00 to 4.04 Å away), and lies 1.4 Å off the site. At a charge of +1, it has 4 O at 2.03 to 2.15 Å, where Sr had 6 O at 2.39 to 2.84 Å (of which 3 O are now 3.02 to 4.23 Å away), and lies 1.1 Å off the site, and 2 O atoms have moved 0.7 to 0.8 Å off their sites, and two O have formed a bond of 1.45 Å.", "The defect's own relaxation in DD-RSH-CAM gained 0.13 eV at +1, 0.11 eV at 0 and 0.04 eV at −1. With self-interaction taken out, the study in r²SCAN traps a hole 1.46 eV from the valence-band top, at a charge of 0. Methods can differ by half an eV or more on such a carrier, even on one structure.", "At a charge of 0 the defect can capture an electron from the conduction-band bottom, which frees 6.03 eV. The atoms then move, by 3.6 amu^½ Å in mass-weighted distance, and give 1.72 eV to phonons, so the emission peaks at 4.31 eV. Of that relaxation, 0.32 eV is the correction for the cell's size, mostly for the ions' polarisation beyond it. The motion and its forces are only those within the cell. By the forces that set off that motion, the phonons' mean energy is 67 meV, and so the Huang–Rhys factor is 26. That makes the band 0.80 eV wide at half its height in the cold, and 0.86 eV at 300 K. The two states' parabolas cross 2.7 eV up, which is the classical barrier to capture without light. Any error in DD-RSH-CAM's gap passes into these energies. Stiff modes rule the phonons' mean energy, so the Huang–Rhys factor is a lower bound. This hybrid's light wasn't checked against measurement.", "The levels on the other site are only for information, and are from r²SCAN's energies in the first supercell, counted from HSE06's valence-band top. On Sr1 it costs 0.63 eV more in mid-gap, and has (+3/+1) at 0.19 eV; (+1/0) at 0.79 eV; (0/−1) at 1.07 eV.", "No starting structure put a second hole into the first one's distortion, so a state with two may lie lower than any here, which would deepen its level or add one.", "In the study in r²SCAN, the last hole at a charge of +1 is bound hardly more deeply, if at all, than one that traps itself in the perfect crystal, which gains 1.06 eV with its self-interaction avoided. So it may belong or pass to the host, and that charge may not be stable. In our tests on nine oxides of Zn, Cd or main-group metals, DD-RSH-CAM's gap was always wider than the measured one, by 0.7 eV on average. So this gap may be too wide, and levels may lie nearer one edge or both than is given."]}, "run_times": {"this_property": ["Our DFT code, r²SCAN DFPT permittivity and Born charges with their ground state (28 atoms, 24 k-points, further k-points of its own for the field's response): 14 s on 16 vCPUs (AMD EPYC).", "Our DFT code, RPA@r²SCAN dielectric matrix at one q-point with its ground state (28 atoms, 2 k-points, 1,633 empty bands, 150 eV screening cutoff): 58 s on 16 vCPUs (AMD EPYC).", "Our DFT code, DD-RSH-CAM single point (28 atoms, 18 k-points): 85 s on 16 vCPUs (AMD EPYC).", "Our DFT code, DD-RSH-CAM's screened stand-in single point with band energies (28 atoms, 18 k-points, bands at 6 k-points): 3.3 min on 16 vCPUs (AMD EPYC).", "Our DFT code, r²SCAN single point (28 atoms, 24 k-points): 17 s on 4 vCPUs (AMD EPYC).", "Our DFT code, HSE06 single point with band energies (28 atoms, 18 k-points, bands at 6 k-points): 2.5 min on 16 vCPUs (AMD EPYC).", "Our DFT code, r²SCAN single point with band energies (28 atoms, 48 k-points, bands at 4 k-points): 12 s on 16 vCPUs (AMD EPYC).", "Our DFT code, r²SCAN DFPT Γ-point phonons, permittivity and Born charges with their ground state (28 atoms, 24 k-points, further k-points of its own for the field's response): 69 s on 16 vCPUs (AMD EPYC).", "pydefect, finite-size charge corrections, 97 runs: 2 to 5 s each on 4 vCPUs, summing to 3.9 min.", "Its runs, timed or not, include those on the perfect crystal, and the semilocal search for the defect's structures."]}}